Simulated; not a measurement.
{"formula": "PdPt14Ge", "space_group": "Cmmm", "property": "Bader charges", "method": {"name": "r²SCAN, with Bader's analysis of the density", "program": "our DFT code", "known_error": "In our tests on over 100 crystals, our DFT code's and VASP's mean charges of an element differed by 0.01 e in the median, and by about 0.3 e at most, in perchlorates, where our DFT code's match a calculation with all the electrons."}, "notes": ["Sites are numbered by element in the order of the structure's list, and are given only where an element's atoms differ by 0.05 e or more.", "A Bader charge is not an oxidation state: in a salt it's usually smaller, and in an alloy it also counts how the atoms share the space.", "Our own script averages the atoms' charges, and gives any maximum of the density on a bond between two like atoms of a non-metal or metalloid to those atoms.", "Electrons between the atoms, as in an electride, count as an atom's unless the density has a maximum there.", "The values leave out spin–orbit coupling."], "values": {"mean_charges_e": {"Pd": 0.1, "Pt": -0.06, "Ge": 0.75}, "charges_of_unlike_sites_e": {"Pt1": 0.0, "Pt2": -0.01, "Pt3": -0.18, "Pt4": -0.01, "Pt5": -0.02, "Pt6": -0.09}, "mean_basin_volumes_Å3": {"Pd": 13.9, "Pt": 15.8, "Ge": 12.2}}, "structure": {"cell": {"a": 5.435, "b": 9.522, "c": 9.531}, "sites": [["Pd", "2a", 0, 0, 0], ["Pt", "2c", 0.5, 0, 0.5], ["Pt", "2d", 0, 0, 0.5], ["Pt", "4e", 0.25, 0.25, 0], ["Pt", "4f", 0.25, 0.25, 0.5], ["Pt", "8n", 0, 0.2476, 0.2499], ["Pt", "8o", 0.2535, 0, 0.2449], ["Ge", "2b", 0.5, 0, 0]], "relaxed_in": "r²SCAN", "starting_structure": "a calculated one from the Alexandria database"}, "ground_state": {"method": "r²SCAN", "program": "our DFT code", "energy_above_hull_meV_per_atom": 31, "magnetic_order": "none"}, "run_times": {"this_property": ["Our DFT code, r²SCAN single point with Bader charges (16 atoms, 864 k-points): 56 s on 16 vCPUs (Intel Xeon)."]}}